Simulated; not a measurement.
{"formula": "Sc4Rh2Ir", "space_group": "R-3m", "property": "electric field gradients and quadrupole couplings", "method": {"name": "r²SCAN", "program": "dft", "known_error": "These runs use's own PAW data, which differ from the ground state's."}, "notes": ["The gradients are for atoms at rest. Vzz is the tensor's principal value of largest size. A coupling is the size of eQVzz/h, for the isotope's tabulated quadrupole moment Q (Stone, IAEA, INDC(NDS)-0833, 2021). A site's number counts its element's sites in the structure's order.", "Spin–orbit coupling is left out, which can move the gradients at and beside Ir. In our tests it moved some heavy elements' by next to nothing, and Bi's in Bi₂Se₃ by over half."], "caution": "Some of these results are doubtful; see the notes after them.", "values": {"sites": {"Sc1": {"Vzz_1e21_V_per_m2": -3.07, "asymmetry": 0.0, "isotope": "45Sc", "quadrupole_coupling_size_MHz": 16.3, "highest_NQR_line_MHz": 3.5}, "Sc2": {"Vzz_1e21_V_per_m2": 2.66, "asymmetry": 0.0, "isotope": "45Sc", "quadrupole_coupling_size_MHz": 14.1, "highest_NQR_line_MHz": 3.03}, "Rh": {"Vzz_1e21_V_per_m2": -1.81, "asymmetry": 0.0}, "Ir": {"Vzz_1e21_V_per_m2": -1.47, "asymmetry": 0.0, "Vzz_axis": "along c (towards a neighbouring Sc)", "isotope": "191Ir", "quadrupole_coupling_size_MHz": 29.0, "highest_NQR_line_MHz": 14.5}}}, "structure": {"cell": {"a": 4.515, "c": 22.156}, "sites": [["Sc", "6c", 0, 0, 0.126], ["Sc", "6c", 0, 0, 0.3771], ["Rh", "6c", 0, 0, 0.2516], ["Ir", "3a", 0, 0, 0]], "relaxed_in": "r²SCAN", "starting_structure": "a calculated one from the Alexandria database"}, "ground_state": {"method": "r²SCAN", "program": "dft", "energy_above_hull_meV_per_atom": 78, "magnetic_order": "none"}, "notes_on_the_results": {"notes": ["By Löwdin's projections in the DFT code, Ir's d orbitals hold 8.20 electrons, and dxy + dx²−y² − (dxz + dyz)/2 − dz² is +0.01, with z along the axis of Vzz. These counts move charge from anions to cations, so they compare only between sites with like neighbours, and to about 0.03 electron. A positive imbalance makes Vzz more positive, but uneven p orbitals, which aren't counted, often outweigh it.", "The gradient at Ir is less sure than the known error says.", "At Sc1, Sc2 and Rh, a coarser mesh of k-points may change the gradient by up to a quarter, or by 0.04 × 10²¹ V/m² where it is small."]}, "run_times": {"this_property": ["r²SCAN single point with electric field gradients (7 atoms, 2,916 k-points): 41 s on 4 vCPUs (Intel Xeon).", "r²SCAN single point with electric field gradients on a coarser k-mesh as a check (7 atoms, 1,372 k-points): 51 s on 4 vCPUs (Intel Xeon).", "r²SCAN single point (7 atoms, 864 k-points): 16 s on 4 vCPUs (AMD EPYC).", "Together these used 7.2 vCPU-minutes."]}}